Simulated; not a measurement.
{"formula": "Cs2HgCdF6", "space_group": "Fm-3m", "property": "effective masses", "method": {"name": "r²SCAN without spin–orbit coupling or phonons, as the bare bands' conductivity masses, averaged over each edge's carriers at 300 K", "program": "The DFT code and BoltzTraP2 26.3.1", "known_error": "In our tests against HSE06 with spin–orbit coupling, r²SCAN's mean masses were 8% off for the electrons of 12 semiconductors and 13% off for the holes of nine, which were mostly too light."}, "notes": ["The distance to the next band is the least at one k-point, among the states within 0.1 eV of the edge.", "Spin–orbit coupling on its heavy atoms can change the masses markedly.", "The remaining notes are on the crystal's structure and ground state.", "The gap of a halide in r²SCAN is typically 25 to 35% too narrow, by our tests."], "structure": {"cell": {"a": 9.06}, "sites": [["Cs", "8c", 0.25, 0.25, 0.25], ["Hg", "4a", 0, 0, 0], ["Cd", "4b", 0.5, 0.5, 0.5], ["F", "24e", 0.2544, 0, 0]], "relaxed_in": "r²SCAN", "starting_structure": "a calculated one from the Alexandria database"}, "values": {"electron_mass_mₑ": 0.44, "electron_density_of_states_mass_mₑ": 0.43, "effective_density_of_conduction_states_at_300_K_per_cm3": 7.1e+18, "conduction_bottom_at": "Γ", "distance_to_the_next_conduction_band_eV": 4.53, "hole_mass_mₑ": 1.0, "hole_density_of_states_mass_mₑ": 6.7, "effective_density_of_valence_states_at_300_K_per_cm3": 4.4e+20, "valence_top_at": "Γ", "distance_to_the_next_valence_band_eV": 0.0}, "ground_state": {"method": "r²SCAN", "program": "dft", "energy_above_hull_meV_per_atom": 1, "magnetic_order": "none"}, "notes_on_the_results": {"notes": ["Two bands meet at the valence top, to within 5 meV."]}, "run_times": {"this_property": ["r²SCAN single point with band energies, 4 runs (10 atoms, 4×4×4 k-mesh): from 3 s (bands at 1 k-point) to 19 s (bands at 111 k-points) on 4 vCPUs, summing to 32 s.", "r²SCAN single point with band energies, 3 runs (10 atoms, 4×4×4 k-mesh): from 3 s (bands at 205 k-points) to 6 s (bands at 320 k-points) on 16 vCPUs (AMD EPYC), summing to 13 s.", "BoltzTraP2, band interpolation and Boltzmann transport (10 atoms, 3 bands, 335 irreducible k-points): 10 s on 4 vCPUs (Intel Xeon).", "Together these used 6.3 vCPU-minutes."]}}